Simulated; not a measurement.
{"formula": "LaMgGe2", "space_group": "I4_1/amd", "property": "optical response and colour of a metal", "method": {"name": "r²SCAN", "program": "dft", "known_error": "In our tests on 21 metals, its reflectance near 633 nm missed the measured one by 4 percentage points in the median, but by 19 to 28 in copper, TiN and AuAl₂, and in an earlier test by 38 in VN."}, "notes": ["The spectrum is that of independent particles, without local fields or spin–orbit coupling. The free electrons' damping isn't calculated, but taken as 0.1 eV. The transitions between bands are smeared by 0.1 eV, and their lifetimes, which would smooth peaks and dips, are left out.", "A reflectance is a flat surface's at normal incidence, and the colour is that of its mirror reflection in daylight. They and ε are means over polarisations. The film is free-standing and has that mean ε, and the sunlight is AM1.5G. The sphere is far smaller than the wavelength, and a value for a range is a mean over photon energy. The dip is the lowest clear local minimum from 390 to 750 nm, and its place is only rough.", "r²SCAN misplaces the f levels of La, so the transitions from or to them are unreliable.", "The lowest plasmon is taken as the first energy at which ε₁ rises through zero with an ε₂ under 2, or under 5 if that zero is sharp. The strongest peak of energy loss can lie far higher. Over 8 eV ε₁ often grazes zero, so the plasmon can be many eV wide, and another zero could have counted. Its energy hasn't been tested against measurement."], "structure": {"origin_choice": 2, "cell": {"a": 4.4, "c": 37.871}, "sites": [["La", "8e", 0, 0.25, 0.2985], ["Mg", "8e", 0, 0.25, 0.1251], ["Ge", "8e", 0, 0.25, 0.7647], ["Ge", "8e", 0, 0.25, 0.829]], "relaxed_in": "r²SCAN", "starting_structure": "a calculated one, made by putting other elements into a structure from the Materials Project or the Crystallography Open Database and relaxing it with the learned potential PET-OMat"}, "values": {"unscreened_plasma_energy_of_free_electrons_eV": 3.09, "least_unscreened_plasma_energy_over_polarisations_eV": 2.08, "polarisation_of_plasmon_and_onset": "across c", "lowest_plasmon_eV": 13.77, "interband_onset_eV": null, "reflectance_percent": {"450 nm": 49, "550 nm": 52, "633 nm": 52, "650 nm": 52}, "permittivity_at_633_nm": {"ε1": 3.2, "ε2": 22}, "dip_in_reflectance": {"wavelength_nm": 420, "reflectance_percent": 49}, "interband_ε2": {"0.5 eV": 51, "0.75 eV": 31, "1 eV": 29, "1.25 eV": 26, "1.5 eV": 22, "2 eV": 21, "3 eV": 17, "5 eV": 7.6}, "colour_CIELAB": {"L*": 77, "a*": -1, "b*": 2, "C*": 2}, "sunlight_absorbed_by_an_opaque_piece_percent": 46, "daylight_through_a_10_nm_film_percent": 23, "width_of_hyperbolic_range_eV": 0.0, "absorption_of_a_small_sphere_in_water_um2_per_um3": {"400 to 700 nm": 13, "700 to 1350 nm": 5.7}, "mean_interband_ε2_from_800_to_2500_nm": 30}, "ground_state": {"method": "r²SCAN", "program": "dft", "energy_above_hull_meV_per_atom": 9, "magnetic_order": "none"}, "notes_on_the_results": {"notes": ["The free electrons' plasma energy is 3.09 eV (3.5 across c and 2.1 along c). The plasmon is given for light polarised across c, where the crystal conducts best. That polarisation's ε₁ first rises through zero at 1.13 eV, but with an ε₂ of 23 that is too damped to count as a plasmon. The lowest zero that is sharp, or has little loss, is the plasmon at 13.77 eV.", "For light polarised across c, the ε₂ of the transitions between bands is already over 1 at 0.3 eV, the lowest energy that is looked at, so no onset is given. A clear window, in which it stays under 1 just above the plasmon, is looked for only where the plasmon lies under 5 eV.", "At 633 nm, by axis, ε is 4.7 + 18i across c and 0.13 + 31i along c. Depending on the polarisation, it reflects 48% across c and 60% along c, a contrast of 13 points by the unrounded values.", "The absorption of a small sphere of it in water has no strong, clear peak between 0.5 and 5 eV, but rises to 71 μm² per μm³ by 5 eV. The sphere's plasmon needs ε₁ near −3.5 and a small ε₂.", "From 0.3 eV, the lowest energy that is looked at, to 1.13 eV, ε₁ is negative for one polarisation and positive for another, and that is the widest of several such stretches. But to count as hyperbolic it has to be larger in size than ε₂ in both, and no such range is 0.05 eV wide. Within that stretch it comes nearest at 0.40 eV, where ε is −58 + 73i across c and 24 + 81i along c."]}, "run_times": {"this_property": ["r²SCAN single point with independent-particle optics (16 atoms, 200 k-points, 251 bands, k·p interpolation between the k-points): 3.1 min on 4 vCPUs (AMD EPYC)."]}}